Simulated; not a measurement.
{"formula": "Li4CuV5O15Cl", "space_group": "P4", "property": "relaxed structure and formation energy", "method": {"name": "r²SCAN+U (U = 3 eV on Cu and 1 eV on V)", "program": "dft", "known_error": "On oxides, oxysalts and halides of mono- and divalent Cu in our tests, each left out of the fit of its elements' energies, it missed measured formation enthalpies by 0.02 eV per atom on average. Its competing phases and elements may have used any of our builds. Put on one zero, their energies agreed within 0.13 meV per atom in nine of ten, but about one magnetic run in fifty ended in another state."}, "notes": ["A learned potential took the relaxation's first steps, and DFT finished it. No distortion of lower symmetry was looked for, except any that an order of spins or orbitals brings, so the crystal may be unstable against one.", "The hull is built from a list of measured and predicted phases of these elements, in the same method. Most of those were relaxed by a learned potential and then loosely by DFT, which in a few left the potential's cell as it was.", "The energies of the metals with a U, and of O₂, F₂ and Cl₂, each have a shift that is fitted to measured formation enthalpies.", "A label such as V1 counts that element's sites, in the structure's order.", "The formation energy is relative to bcc Li, Cu's fitted energy, V's fitted energy, O₂'s fitted energy and Cl₂'s fitted energy.", "In our tests on ten oxides and oxychlorides of divalent Cu, the gap in r²SCAN with a U missed measured ones by 0.4 eV on average, and was from 1.0 too narrow to 0.4 too wide.", "r²SCAN+U can choose the wrong magnetic order, or give one to a crystal that really has none."], "caution": "Some of these results are doubtful; see the notes after them.", "values": {"formation_energy_eV_per_atom": -2.181, "energy_above_hull_meV_per_atom": 64, "band_gap_eV": 1.67, "gap_is_direct": false, "least_direct_gap_eV": 1.68, "density_g_per_cm3": 2.82, "volume_Å3_per_atom": 14.07, "magnetic_order": "ferromagnetic", "kind_of_order_is_decided_in_this_method": false, "net_moment_μB_per_formula_unit": 1.0, "dimensions_of_bonding": 3, "is_polar": true, "nearest_neighbours_Å": {"V–O": 1.56, "Li–O": 1.91, "Cu–O": 2.0, "Cu–Cl": 2.4}, "neighbours": {"Li": "3 O (1 at 1.91, 1 at 2.04 and 1 at 2.10 Å) and 1 Cl at 2.48 Å [LiO₃Cl, all to one side, with angles of 84 to 163°]", "Cu": "4 O at 2.00 Å and 2 Cl at 2.40 and 2.73 Å [CuO₄Cl₂ octahedron, uneven bonds, angles 80 to 100°]", "V1": "5 O (1 at 1.56 and 4 at 1.89 Å) [VO₅ square pyramid]", "V2": "4 O (1 at 1.62, 2 at 1.73 and 1 at 1.78 Å) [VO₄ tetrahedron, uneven bonds]", "O1": "1 V at 1.56 Å", "O2 and O5": "2 V at 1.73 to 1.89 Å (128 to 139° apart)", "O3": "1 V at 1.73 Å, 1 Cu at 2.00 Å and 2 Li at 2.04 and 2.10 Å", "O4": "1 V at 1.62 Å and 1 Li at 1.91 Å", "Cl": "2 Cu at 2.40 and 2.73 Å and 4 Li at 2.48 Å"}, "shortest_distances_of_other_pairs_Å": {"Li–Cu": 2.77, "Li–V": 3.07, "Li–Li": 3.15, "V–V": 3.26, "Cu–V": 3.37}, "lowest_mixture_of_other_formulas": [{"formula": "LiVO3", "space_group": "C2/c", "share_of_atoms": 0.769, "formation_energy_eV_per_atom": -2.415, "structure_is_from": "the Materials Project"}, {"formula": "CuV2O6", "space_group": "P-1", "share_of_atoms": 0.173, "formation_energy_eV_per_atom": -1.99, "structure_is_from": "the Materials Project"}, {"formula": "CuCl2", "space_group": "C2/m", "share_of_atoms": 0.058, "formation_energy_eV_per_atom": -0.75, "structure_is_from": "the Materials Project"}], "energy_above_that_mixture_meV_per_atom": 64}, "structure": {"cell": {"a": 8.441, "c": 5.136}, "sites": [["Li", "4d", 0.1426, 0.2218, 0], ["Cu", "1a", 0, 0, 0.6802], ["V", "1b", 0.5, 0.5, 0.6351], ["V", "4d", 0.1433, 0.6363, 0.544], ["O", "1b", 0.5, 0.5, 0.3309], ["O", "2c", 0, 0.5, 0.4215], ["O", "4d", 0.0543, 0.7732, 0.7489], ["O", "4d", 0.2273, 0.7263, 0.3024], ["O", "4d", 0.2858, 0.5366, 0.7238], ["Cl", "1a", 0, 0, 0.2126]], "relaxed_in": "r²SCAN+U (U = 3 eV on Cu and 1 eV on V)", "before_relaxation": {"source": "a calculated one from the Materials Project", "space_group": "P4", "cell": {"a": 8.963, "c": 5.502}, "sites": [["Li", "4d", 0.1758, 0.1901, 0], ["Cu", "1a", 0, 0, 0.6334], ["V", "1b", 0.5, 0.5, 0.5716], ["V", "4d", 0.1401, 0.6405, 0.5358], ["O", "1b", 0.5, 0.5, 0.2787], ["O", "2c", 0, 0.5, 0.5926], ["O", "4d", 0.0871, 0.8016, 0.6913], ["O", "4d", 0.1546, 0.6744, 0.2385], ["O", "4d", 0.3128, 0.5849, 0.659], ["Cl", "1a", 0, 0, 0.1666]]}}, "notes_on_the_results": {"notes": ["Another state ties with parallel spins, which are shown by convention.", "The lowest orders that were compared lie within 1 meV per magnetic atom of each other, so in this method the crystal would order only below about 10 K, if at all, unless other pairs of spins couple more strongly.", "The crystal's relaxation moved far from the starting structure.", "Through its 3 O and 1 Cl, Li shares a face with 1 Cu, edges with 2 Li, and corners with 1 Li (Li–Cl–Li 128°), 1 Cu and 3 V. Through its 4 O and 2 Cl, Cu shares faces with 4 Li, and corners with 4 Li, 2 Cu (Cu–Cl–Cu 180°) and 4 V. Through its 5 O, V1 shares corners with 4 V (V–O–V 128°). Through its 4 O, V2 shares corners with 3 Li, 1 Cu and 2 V (V–O–V 128 to 139°).", "No other structure of this formula was found to lie lower.", "The magnetic order is undecided, since the lowest states are too close to rank with confidence.", "The gap depends on the order: in r²SCAN+U and on the same k-points, another state, with opposed spins and no net moment, has a gap that is 0.21 eV wider.", "Occupations of the d shells' natural orbitals, out of 1 for each spin, with U = 3 eV on Cu and 1 eV on V: Cu, majority 1.00 × 2, 0.99 × 3 and minority 1.00 × 2, 0.99 × 2, 0.32; V1, 0.40, 0.34, 0.32 × 2, 0.19 in both spins; V2, 0.37, 0.34, 0.33, 0.29, 0.28 in both spins.", "The electrons with a U may settle in several states, and this is the lowest that a search found in this cell.", "The band gap is indirect, from R to Z. Both edges of the gap belong to the minority spin. The least direct gap within one spin lies at Z."]}, "run_times": {"relaxation_and_ground_state": ["The learned potential PET-OMat, first guess at the structure, which DFT may not use (26 atoms): 11 s on 4 vCPUs (AMD EPYC).", "r²SCAN+U single point, 8 runs: from 24 s (26 atoms, 16 k-points, light settings) to 1.8 min (52 atoms, 8 k-points, spin-polarised, light settings) on 4 vCPUs (Intel Xeon), summing to 8.7 min.", "r²SCAN+U single point, 4 runs (spin-polarised): from 14 s (52 atoms, 8 k-points, light settings) to 2.4 min (52 atoms, 4×4×4 k-mesh) on 16 vCPUs (Intel Xeon), summing to 3.3 min.", "r²SCAN+U search for the lowest filling of the orbitals, 2 runs (26 atoms, 8 k-points, spin-polarised, light settings): 30 to 81 s each on 4 vCPUs (Intel Xeon).", "r²SCAN+U relaxation, 2 runs (26 atoms, 24 k-points, spin-polarised): 14 s (2 steps) and 83 s (14 steps) on 16 vCPUs (Intel Xeon).", "r²SCAN+U single point with band energies, 2 runs (26 atoms, 128 k-points, spin-polarised): 39 s (bands at 42 k-points) and 40 s (bands at 22 k-points) on 16 vCPUs (Intel Xeon).", "Together these used 2.4 vCPU-hours."]}}